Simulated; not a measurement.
{"formula": "SrPd2As", "space_group": "Pnma", "property": "Bader charges", "method": {"name": "r²SCAN, with Bader's analysis of the density", "program": "our DFT code", "known_error": "In our tests on over 100 crystals, our DFT code's and VASP's mean charges of an element differed by 0.01 e in the median, and by about 0.3 e at most, in perchlorates, where our DFT code's match a calculation with all the electrons."}, "notes": ["A Bader charge is not an oxidation state: in a salt it's usually smaller, and in an alloy it also counts how the atoms share the space.", "Our own script averages the atoms' charges, and gives any maximum of the density on a bond between two like atoms of a non-metal or metalloid to those atoms.", "Electrons between the atoms, as in an electride, count as an atom's unless the density has a maximum there."], "structure": {"cell": {"a": 7.777, "b": 7.014, "c": 5.867}, "sites": [["Sr", "4c", 0.0239, 0.25, 0.139], ["Pd", "8d", 0.1686, 0.0524, 0.5884], ["As", "4c", 0.3674, 0.25, 0.853]], "relaxed_in": "r²SCAN", "starting_structure": "a calculated one from the Alexandria database"}, "values": {"mean_charges_e": {"Sr": 1.38, "Pd": -0.45, "As": -0.47}, "mean_basin_volumes_Å3": {"Sr": 17.7, "Pd": 21.1, "As": 20.1}}, "ground_state": {"method": "r²SCAN", "program": "our DFT code", "energy_above_hull_meV_per_atom": 62, "magnetic_order": "none"}, "run_times": {"this_property": ["Our DFT code, r²SCAN single point with Bader charges (16 atoms, 300 k-points): 36 s on 16 vCPUs (Intel Xeon)."]}}